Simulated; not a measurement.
{"formula": "RbAuSe", "space_group": "Cmcm", "property": "doping limits", "method": {"name": "r²SCAN+rVV10 supercells of the charged native defects, at one k-point, corrected for their size, and set against HSE06's band edges", "program": "VASP 6.6.1, with our DFT code for the band edges and the permittivity, and pydefect 0.10.1 for the correction", "known_error": "Where two crystals' limits differed by 0.75 eV or more, the one with the lower value had reached the higher measured carrier density in 26 of 26 p-type pairs, mostly against three oxides, and 36 of 47 n-type ones, and in wide gaps the limits can be too hopeful by 0.7 eV or more."}, "notes": ["The limits are from vacancies of Rb, Au and Se; interstitial Rb, Au and Se; the antisites Se on Rb, Se on Au, Rb on Se, Au on Se and Au on Rb. Net charges are in brackets, with any spin. With its electrons paired, each is taken at its usual charges, or, if it has none, at growing charges of both signs, up to one that is too great for it, and beyond 4 only as far as its ions' full charges lead. Unpaired electrons are tried where one of those states has a level for them. A listed state needn't be the defect's stable one anywhere in the gap, and at a high charge may include carriers that the host traps beside it. The supercell has 48 atoms, and its images lie 12.6 Å apart. There, at one mean-value k-point, away from Γ, VASP relaxed 57 defect structures with PBEsol, and then, with r²SCAN+rVV10, each defect's best at each charge that it held. A relaxation stops, often at its first step in the second functional, once it is predicted to gain under 4 meV more in the first or 8 meV in the second, and that gain is counted. One that runs out of steps may have up to 50 meV left. The size correction (after Kumagai and Oba) uses a static permittivity of 5.3 to 9.5 by axis.", "A limit is the Fermi level at which the first of these native defects costs nothing, and says nothing of whether a dopant dissolves or is shallow.", "The remaining notes are on the crystal's structure and ground state.", "The gap in r²SCAN+rVV10 is typically 20 to 30% too narrow, by our tests.", "With spin–orbit coupling a gap in r²SCAN+rVV10 is usually too narrow, so it needn't be nearer the real one than the gap without."], "values": {"host_band_gap_eV": 2.66, "p_type_limit_above_valence_band_eV": null, "n_type_limit_below_conduction_band_eV": 0.97, "growth_for_these_limits": "the best for each doping"}, "structure": {"cell": {"a": 6.719, "b": 8.348, "c": 6.688}, "sites": [["Rb", "4c", 0, 0.3686, 0.25], ["Au", "4a", 0, 0, 0], ["Se", "4c", 0, 0.788, 0.25]], "relaxed_in": "r²SCAN+rVV10", "starting_structure": "a measured one from the Crystallography Open Database"}, "ground_state": {"method": "r²SCAN+rVV10", "program": "our DFT code", "energy_above_hull_meV_per_atom": 0, "magnetic_order": "none"}, "notes_on_the_results": {"notes": ["Aligned by the mean electrostatic potential, HSE06's valence-band top lies 0.37 eV below r²SCAN+rVV10's, and its conduction-band bottom 0.19 eV above r²SCAN+rVV10's, whose gap is 2.10 eV with the supercell's settings. These values leave out spin–orbit coupling, which narrows the ground state's gap by 0.10 eV. In compounds of Au, HSE06's gap may err either way, and the limits with it, which we haven't checked. The chemical potentials are bounded by the crystal's competing phases, calculated in our DFT code with r²SCAN+rVV10 at 0 K. Any lower form of its own formula is ignored.", "p-type limit: not settled, since the whole cell rearranged around interstitial Au (3+), which might pin first. The structures that did settle put it at −0.60 eV or more, counted from the valence-band top into the gap. Only with the Fermi level at that value would interstitial Au (+) cost nothing. This is with chemical potentials, counted from the elements at 0 K, of −1.87 eV for Rb, −0.21 eV for Au and −0.36 eV for Se, in equilibrium with solid Rb₂Se₃ from the Materials Project and solid Rb₂Se₂ (structure by analogy). The limit depends on how stable solid Rb₂Se₂ really is, for which only a predicted structure was used.", "In that growth, with the Fermi level at the valence-band top, the formation energies, in the order in which the donors would pin it, are 0.60 eV for interstitial Au (+), 0.78 eV for Se on Au (+), 1.55 eV for Au on Se (+), 3.45 eV for Rb on Se (2+, spin 1/2), 1.93 eV for Se on Rb (+) and 2.74 eV for Rb on Se (+). Where a defect costs more at a greater charge, by these energies it never takes that charge with the Fermi level in the gap. For interstitial Rb (+) there is only a rough estimate from PBEsol, by which it would pin the Fermi level later. Interstitial Au (+) has 2 Se at 2.46 Å and 2 Au at 2.87 Å.", "n-type limit: 0.97 eV, counted from the conduction-band bottom into the gap. With the Fermi level there, the Au vacancy (−) costs nothing. This is in the growth that favours n-type doping most, with chemical potentials, counted from the elements at 0 K, of −1.61 eV for Rb, 0.00 eV for Au and −0.83 eV for Se, in equilibrium with elemental Au and solid Rb₃AuSe₂ (structure by analogy).", "In that growth, with the Fermi level at the conduction-band bottom, the formation energies, in the order in which the acceptors would pin it, are −0.97 eV for the Au vacancy (−), −0.65 eV for the Rb vacancy (−), −0.22 eV for Se on Au (−), −0.12 eV for Se on Rb (3−), 0.60 eV for Se on Rb (2−, spin 1/2), 1.33 eV for the Se vacancy (2−), 2.61 eV for Au on Se (3−), 1.76 eV for Au on Se (2−, spin 1/2), 0.92 eV for Se on Rb (−), 1.17 eV for Au on Se (−), 1.62 eV for the Se vacancy (−, spin 1/2) and 3.63 eV for Rb on Se (−). Where a defect costs more at a greater charge, by these energies it never takes that charge with the Fermi level in the gap. For interstitial Se (2−), a lower form of Rb on Se (−), Rb on Se (3−) and a lower form of Au on Se (3−) there is only a rough estimate from PBEsol, by which each would pin the Fermi level later. Around the Au vacancy (−), its 2 nearest Se (at first 2.43 Å away) move about 0.15 Å outwards.", "The Se vacancy (2+), the Se vacancy (+), Se on Rb (3+), Se on Rb (2+), Se on Au (3+), Se on Au (2+), Rb on Se (3+), Au on Se (3+), Au on Rb (2+) and Au on Rb (+) are left out, since each doesn't hold that charge here, and takes electrons from the valence band or from distant atoms. Se on Au (3−) and Se on Au (2−) are left out, since each doesn't hold that charge here, and gives electrons to the conduction band or to distant atoms. Whether a defect holds a charge was tested only in PBEsol or r²SCAN, so a state that is left out might be held with the Fermi level between r²SCAN's band edge and HSE06's. A hole or an electron in a wide orbital that is made of a band's own states is taken to move with that band's edge from r²SCAN to HSE06. The formation energies above include that change, which is 0.37 eV for Rb on Se (2+, spin 1/2)."]}, "run_times": {"this_property": ["Our DFT code, r²SCAN single point, 2 runs (6 atoms): 6 s (60 k-points) and 6 s (192 k-points) on 4 vCPUs (AMD EPYC).", "Our DFT code, r²SCAN single point with band energies, 4 runs (6 atoms, 60 k-points): from 6 s to 8 s (both of those: bands at 16 k-points) on 4 vCPUs (AMD EPYC), summing to 29 s.", "Our DFT code, HSE06 single point with band energies (6 atoms, 64 k-points, bands at 3 k-points): 50 s on 16 vCPUs (AMD EPYC).", "Our DFT code, r²SCAN single point with band energies (6 atoms, 108 k-points, bands at 4 k-points): 8 s on 4 vCPUs (AMD EPYC).", "Our DFT code, r²SCAN DFPT Γ-point phonons, permittivity and Born charges with their ground state (6 atoms, 72 k-points, further k-points of its own for the field's response): 24 s on 16 vCPUs (AMD EPYC).", "pydefect, finite-size charge corrections, 75 runs: 2 to 3 s each on 4 vCPUs, summing to 3.0 min.", "Its runs, timed or not, include those on the perfect crystal, and any on an element, but not those behind its hull of competing phases."]}}